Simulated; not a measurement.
{"formula": "Ba4PI2Br", "space_group": "P2/m", "property": "electric field gradients and quadrupole couplings", "method": {"name": "r²SCAN+rVV10", "program": "dft", "known_error": "In our tests on 74 crystals, 83 quadrupole couplings of various elements lay typically 10% from the measured ones, and within 25% four times in five, though small ones can be far off."}, "notes": ["The gradients are for atoms at rest. Vzz is the tensor's principal value of largest size. A coupling is the size of eQVzz/h, for the isotope's tabulated quadrupole moment Q (Stone, IAEA, INDC(NDS)-0833, 2021). A site's number counts its element's sites in the structure's order.", "Spin–orbit coupling is left out, which can move the gradients at and beside I. In our tests it moved some heavy elements' by next to nothing, and Bi's in Bi₂Se₃ by over half.", "At Ba1, Ba2, P, I1 and I2, a coarser mesh of k-points may change the gradient by up to a quarter, or by 0.04 × 10²¹ V/m² where it is small."], "values": {"sites": {"Ba1": {"Vzz_1e21_V_per_m2": -7.54, "asymmetry": 0.04, "isotope": "137Ba", "quadrupole_coupling_size_MHz": 43.0, "highest_NQR_line_MHz": 21.5}, "Ba2": {"Vzz_1e21_V_per_m2": 7.61, "asymmetry": 0.47, "isotope": "137Ba", "quadrupole_coupling_size_MHz": 43.4, "highest_NQR_line_MHz": 22.5}, "P": {"Vzz_1e21_V_per_m2": -0.75, "asymmetry": 0.21}, "I1": {"Vzz_1e21_V_per_m2": 2.92, "asymmetry": 0.57, "isotope": "127I", "quadrupole_coupling_size_MHz": 48.6, "highest_NQR_line_MHz": 13.8}, "I2": {"Vzz_1e21_V_per_m2": 3.19, "asymmetry": 0.31, "isotope": "127I", "quadrupole_coupling_size_MHz": 53.1, "highest_NQR_line_MHz": 15.6}, "Br": {"Vzz_1e21_V_per_m2": -1.3, "asymmetry": 0.43, "Vzz_axis": "towards a neighbouring Ba", "isotope": "79Br", "quadrupole_coupling_size_MHz": 9.74, "highest_NQR_line_MHz": 5.01}}}, "structure": {"cell": {"a": 8.159, "b": 4.702, "c": 8.496, "beta": 108.47}, "sites": [["Ba", "2m", 0.242, 0, 0.7787], ["Ba", "2n", 0.222, 0.5, 0.2115], ["P", "1a", 0, 0, 0], ["I", "1f", 0, 0.5, 0.5], ["I", "1g", 0.5, 0, 0.5], ["Br", "1e", 0.5, 0.5, 0]], "relaxed_in": "r²SCAN+rVV10", "starting_structure": "a calculated one from the Alexandria database"}, "ground_state": {"method": "r²SCAN+rVV10", "program": "dft", "energy_above_hull_meV_per_atom": 16, "magnetic_order": "none"}, "notes_on_the_results": {"notes": ["By Löwdin's projections, Br's p orbital along the axis of Vzz holds 1.77 electrons, and the two across it 1.77 each on average. These counts move charge from anions to cations, so they compare only between sites with like neighbours, and to about 0.03 electron. In our tests an imbalance of under 0.2 electron followed the gradient poorly."]}, "run_times": {"this_property": ["r²SCAN+rVV10 single point with electric field gradients, 2 runs (8 atoms): 11 s (600 k-points) and 92 s (1,260 k-points) on 16 vCPUs.", "r²SCAN+rVV10 single point (8 atoms, 288 k-points): 21 s on 16 vCPUs (Intel Xeon).", "Together these used 33 vCPU-minutes."]}}